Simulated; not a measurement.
{"film": "amorphous GeS₂", "guest": "Zn", "method": "Plane-wave PAW DFT in our DFT code, at Γ, in fixed periodic cells with one added atom of the guest. Many starts were proposed by a learned potential, and r²SCAN found every structure here, with a cutoff of 330 eV, coarse grids and a held total spin. Energies are single points at those structures, with a free spin and the program's search for lower electronic states, in r²SCAN, r²SCAN+rVV10 and PBEsol at 570 eV, and in HSE06 and DD-PBE0 at 510 eV. (The cutoffs are smooth, and the program's warnings quote their upper ends, 10% higher.) Another method may prefer another site, spin or path than r²SCAN's. DD-PBE0 is PBE0 with 1/ε∞ of exact exchange, here 0.23. A full shell with a wide gap was tested for a magnetic state only in r²SCAN. There is no spin–orbit coupling, and no thermal or zero-point term. A cell's highest filled and lowest empty Kohn–Sham levels are given where they lie at the guest, shifted for its images, which can put them outside the gap.", "cells": "The film is modelled by 6 periodic cells, with no surface, which were chosen from 10 for a low energy and a wide gap. First a learned NEP potential quenched them from the melt at a median rate of about 0.5 K/ps under 0.3 GPa, and the learned PET-MAD-S 1.6 annealed those. r²SCAN, in an earlier build of our DFT code, then aged each by keeping whichever of over 100 local disturbances lowered it, and r²SCAN+rVV10 relaxed it to zero stress. This record uses 2 of them. ", "check_against_measurements": "We found no measured energy of solution or charge level to check these against. In As₂Se₃, cells with Cu, Ag or Au are stablest at −1 at mid-gap, while tracers of all three drift as about +1 in the real glass. In HSE06, +1 lies under 0.1 eV higher (4% of the gap or less). The guest's Bader charge is nearly the same at both, so the glass holds the two further electrons. Ten ions' bonds in silica, two silicate glasses and As₂Se₃ were a mean of 3.7% from those in X-ray absorption, and mostly too long, which missed our mark of 3%. The measured ions have compensating charges nearby, which these lack, and six are in a glass of another composition.", "known_errors": "Cells scatter by a median 0.14 eV, and in 10 trials another seed's first search moved the stablest energy by a mean of 0.15 eV (each about 6% of a typical one), and at worst by 0.65 eV. In cells four times as large, 9 energies at charge +1 moved by a mean of 0.02 eV (about 1%), 16 at +2 by 0.10 eV (2%), and 10 at higher charges by 0.25 eV (5%), and at worst by 0.53 eV. About a tenth of charged sites have a potential that is centred away from the guest, and can be further off. VASP's r²SCAN, at the same structures, differed from 21 energies of solution by a mean of 0.04 eV (1.5%). A search twice as hard found a site over 0.1 eV lower for 16 of 81 charges, and ended that much higher for 3. Real films have rarer and deeper sites, and other defects, than a few small cells do, and their density may differ.", "film_alone": {"atoms_in_a_cell": {"Ge": 34, "S": 68}, "density_g_per_cm3": 2.77, "r²SCAN_permittivity_at_Γ_as_a_median_of_three_cells": {"static": 6.29, "optical": 4.33}, "flaws_summed_over_these_cells": {"Ge with 2 bonds": 3, "Ge with 3 bonds": 2}}, "definitions": "An energy of solution is that of moving one atom from its own crystal (hcp Zn, relaxed in each semilocal method on a dense mesh), or from the vacuum, to the lowest site found in a cell. Any electrons go to or from the middle of that method's gap. A real contact sets another Fermi level, and each eV higher adds the charge × 1 eV, so a negative energy needn't mean that the metal dissolves. A charge is the whole cell's, and needn't be the guest's oxidation state. Its images are corrected by Kumagai and Oba's scheme. Charges from 0 to +2 were tried. A learned potential relaxed over 100 starts in a cell, in its voids and its bonds, and at each charge r²SCAN relaxed the lowest few and some others. The guest replaces no atom, so a slow reaction with the film could end lower. A charge has values only if r²SCAN leaves no loose electron, hole or spin in the film in at least half of the cells, though the film's own bonds may take up or give a pair of electrons. A level under 0 or over the gap lies in a band. Two of the film's atoms count as bonded up to 0.33 Å over their covalent radii's sum, unless both are Si, Ge, B or P and they share two or more N, O or C neighbours. A bond is listed as broken or made only if their distance also changes by over 0.5 Å, and a metal's contacts with metals, Si or Ge aren't listed.", "stablest_charge_at_mid-gap": {"r²SCAN": "0", "r²SCAN+rVV10": "0", "PBEsol": "0", "HSE06": "0", "DD-PBE0": "0"}, "its_mean_energy_of_solution_eV": {"from_its_crystal": {"r²SCAN": -1.1, "r²SCAN+rVV10": -1.16, "PBEsol": -1.18}, "from_the_free_atom": {"r²SCAN": -2.57, "r²SCAN+rVV10": -2.84, "PBEsol": -2.76, "HSE06": -2.26, "DD-PBE0": -2.25}}, "methods_agree_on": {"the_stablest_charge": true, "the_sign_from_its_crystal": true, "the_sign_from_the_free_atom": true}, "by_charge": {"0": {"mean_from_its_crystal_eV": {"r²SCAN": -1.1, "r²SCAN+rVV10": -1.16, "PBEsol": -1.18}, "mean_from_the_free_atom_eV": {"r²SCAN": -2.57, "r²SCAN+rVV10": -2.84, "PBEsol": -2.76, "HSE06": -2.26, "DD-PBE0": -2.25}, "r²SCAN_lowest_sites": {"cell 1": {"from_its_crystal_eV": -0.93, "film's_bonds_changed": {"broken": {"Ge–S": 1}}, "neighbours_Å": "S 2.24, S 2.30, S 2.41, S 2.51", "guest's_Bader_charge_e": 0.95, "cell's_moment_μB": 0, "atoms_within_3.6_Å_of_the_guest_xyz": "S 0.21 -2.20 -0.34; S 0.82 1.79 -1.19; S 0.37 0.36 2.36; S -2.48 0.38 0.14; Ge -1.89 0.49 2.34; Ge -1.60 -2.06 -1.96; S 3.24 -1.05 -0.76"}, "cell 2": {"film's_bonds_changed": "none", "neighbours_Å": "S 2.33, S 2.35, S 2.37, S 2.45", "guest's_Bader_charge_e": 0.97, "cell's_moment_μB": 0, "atoms_within_3.6_Å_of_the_guest_xyz": "S -0.41 -1.64 1.60; S 2.05 0.08 -1.15; S -0.58 2.08 0.99; S -1.18 0.55 -2.08; Ge -0.79 2.66 -1.17; Ge 0.83 0.15 -3.05; Ge 2.51 2.42 -0.20"}}}, "+1": {"mean_from_its_crystal_eV": {"r²SCAN": -0.16, "r²SCAN+rVV10": -0.22, "PBEsol": -0.25}, "mean_from_the_free_atom_eV": {"r²SCAN": -1.64, "r²SCAN+rVV10": -1.9, "PBEsol": -1.83, "HSE06": -1.29, "DD-PBE0": -1.27}, "r²SCAN_lowest_sites": {"cell 1": {"from_its_crystal_eV": -0.07, "charge_correction_in_that_eV": 0.23, "film's_bonds_changed": {"broken": {"Ge–S": 1}}, "neighbours_Å": "S 2.29, S 2.29, S 2.40, S 2.50", "guest's_Bader_charge_e": 0.96, "cell's_moment_μB": 1.0, "guest's_Hirshfeld_moment_μB": 0.01, "lowest_empty_level": {"share_on_the_guest": 0.01}, "atoms_within_3.6_Å_of_the_guest_xyz": "S 0.82 1.78 -1.20; S 0.27 -2.26 -0.31; S 0.40 0.32 2.34; S -2.46 0.38 0.12; Ge -1.86 0.48 2.35; Ge -1.42 -2.42 -1.82; S 3.25 -1.07 -0.75"}, "cell 2": {"from_its_crystal_eV": -0.26, "charge_correction_in_that_eV": 0.21, "film's_bonds_changed": "none", "neighbours_Å": "S 2.31, S 2.33, S 2.42, S 2.43", "guest's_Bader_charge_e": 0.97, "cell's_moment_μB": 1.0, "atoms_within_3.6_Å_of_the_guest_xyz": "S -0.45 -1.59 1.62; S 2.03 0.14 -1.13; S -1.21 0.62 -2.01; S -0.50 2.13 1.07; Ge -0.83 2.72 -1.13; Ge 0.80 0.21 -3.04; Ge 2.49 2.47 -0.19"}}}, "+2": {"mean_from_its_crystal_eV": {"r²SCAN": 0.44, "r²SCAN+rVV10": 0.4, "PBEsol": 0.3}, "mean_from_the_free_atom_eV": {"r²SCAN": -1.04, "r²SCAN+rVV10": -1.29, "PBEsol": -1.28, "HSE06": -0.78, "DD-PBE0": -0.76}, "r²SCAN_lowest_sites": {"cell 1": {"from_its_crystal_eV": 0.58, "charge_correction_in_that_eV": 0.75, "film's_bonds_changed": {"broken": {"Ge–S": 1}, "made": {"Ge–S": 1}}, "neighbours_Å": "S 2.26, S 2.35, S 2.36, S 2.52", "guest's_Bader_charge_e": 0.98, "cell's_moment_μB": 0, "atoms_within_3.6_Å_of_the_guest_xyz": "S -1.66 0.78 1.32; S -0.90 -1.43 -1.64; S 1.49 1.41 -1.18; S 1.13 -1.24 1.89; Ge -0.70 -0.31 2.94"}, "cell 2": {"from_its_crystal_eV": 0.29, "charge_correction_in_that_eV": 0.77, "film's_bonds_changed": {"broken": {"Ge–S": 1}}, "neighbours_Å": "S 2.23, S 2.30, S 2.41, S 2.46", "guest's_Bader_charge_e": 0.95, "cell's_moment_μB": 0, "atoms_within_3.6_Å_of_the_guest_xyz": "S -0.68 1.41 -1.59; S 1.08 -1.82 -0.92; S 1.36 0.57 1.91; S -2.29 -0.34 0.82; Ge -1.00 -0.03 -3.20; Ge 0.86 -3.33 0.76; Ge -2.43 1.50 2.16"}}}}, "doubts": ["Some of these results are doubtful; see the notes after them."], "notes_on_the_results": {"doubts": ["No lower charge than the stablest was tried.", "At charge 0 in cell 1, the guest binds to or undoes a flaw of the cell's own (Ge with 2 bonds), which may hold some of the charge, and may be rarer in a real film.", "At charge 0 in cell 2, the film ends 0.37 eV lower in r²SCAN once the guest is taken out again, and that gain isn't counted.", "At charge +1 in cell 1, the guest binds to or undoes a flaw of the cell's own (Ge with 2 bonds), which may hold some of the charge, and may be rarer in a real film.", "At charge +1 in cell 2, in r²SCAN, r²SCAN+rVV10, PBEsol, HSE06 and DD-PBE0, a hole lies in the film, or in a new bond between its anions.", "At charge +1 in cell 2, the film ends 0.37 eV lower in r²SCAN once the guest is taken out again, and that gain isn't counted.", "At charge +2 in cell 1, the guest binds to or undoes a flaw of the cell's own (Ge with 2 bonds), which may hold some of the charge, and may be rarer in a real film."]}, "run_times": ["the guest's starting places, by geometry alone, 2 runs: 8 s each on 4 vCPUs (AMD EPYC 9755).", "relaxations with a learned potential, and not DFT, 12 runs (103 atoms): 2 to 18 s each on one shared H100.", "relaxations at each charge, in r²SCAN at the searches' cutoff, in our DFT code, 2 runs (103 atoms): 63 to 66 s each on one H100.", "single points in r²SCAN, then r²SCAN+rVV10, then PBEsol, with the search for lower states, in our DFT code, 8 runs (102 to 103 atoms): 80 to 880 s each on 8 vCPUs (AMD EPYC, AMD EPYC 9755).", "single points in HSE06, then DD-PBE0, with the search for lower states, in our DFT code, 2 runs (102 atoms): 15 to 22 s each on one H200.", "single points in HSE06, then DD-PBE0, with the search for lower states, in our DFT code, 6 runs (103 atoms): 17 to 53 s each on one H100.", "relaxations of the film with the guest taken out, in r²SCAN at the searches' cutoff, in our DFT code, 2 runs (102 atoms): 697 to 834 s each on 4 vCPUs (AMD EPYC 9755).", "single points in r²SCAN, with the search for lower states, in our DFT code, 2 runs (102 atoms): 118 to 313 s each on 8 vCPUs (AMD EPYC 9755).", "the free atom in r²SCAN, in our DFT code (1 atoms): 19 s on 8 vCPUs (AMD EPYC).", "the free atom in r²SCAN+rVV10, in our DFT code (1 atoms): 18 s on 8 vCPUs (AMD EPYC).", "the free atom in PBEsol, in our DFT code (1 atoms): 8 s on 8 vCPUs (AMD EPYC).", "the free atom in HSE06, in our DFT code (1 atoms): 29 s on 8 vCPUs (AMD EPYC).", "the free atom in DD-PBE0, in our DFT code (1 atoms): 77 s on 8 vCPUs (Intel Xeon).", "the guest's own crystal, relaxed in r²SCAN, in our DFT code (2 atoms): 11 s on 8 vCPUs (AMD EPYC).", "the guest's own crystal, relaxed in r²SCAN+rVV10, in our DFT code (2 atoms): 12 s on 8 vCPUs (AMD EPYC).", "the guest's own crystal, relaxed in PBEsol, in our DFT code (2 atoms): 8 s on 8 vCPUs (AMD EPYC)."]}